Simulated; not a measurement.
{"formula": "Ba4SbS2", "space_group": "Cmcm", "property": "magnetic ground state among collinear orders", "method": {"name": "r²SCAN+rVV10", "program": "dft", "known_error": "On metals with no moment on V to Ni or in an f shell in our tests, it told rightly whether a magnet has a net moment or is an antiferromagnet in 4 of 7, gave moments to 7 of 18 that have no magnetic order, and made weak magnets' moments several times too large. Its competing phases and elements may have used any of our builds. Put on one zero, their energies agreed within 0.13 meV per atom in nine of ten, but about one magnetic run in fifty ended in another state."}, "notes": ["The moments are spins alone, and a site's is that within a sphere whose radius is about 0.4 of its atom's shortest bond.", "A label such as Ba2 counts that element's sites, in the structure's order.", "The values with spin–orbit coupling rest on a further run, with no atom moved and the spins started along c. All the others leave it out.", "The polarisation is averaged over about 0.1 eV.", "r²SCAN+rVV10 can give a metal moments that are too large, or that the real one lacks, and can choose the wrong order."], "caution": "Some of these results are doubtful; see the notes after them.", "structure": {"cell": {"a": 4.71, "b": 14.916, "c": 15.276}, "sites": [["Ba", "4a", 0, 0, 0], ["Ba", "4c", 0, 0.4435, 0.25], ["Ba", "8f", 0, 0.2686, 0.6209], ["Sb", "4c", 0, 0.1143, 0.25], ["S", "8f", 0, 0.3671, 0.0563]], "relaxed_in": "r²SCAN+rVV10", "starting_structure": "a calculated one from the Alexandria database"}, "values": {"magnetic_order": "ferromagnetic", "kind_of_order_is_decided_in_this_method": false, "net_moment_μB_per_formula_unit": 0.99, "magnetisation_T": 0.043, "site_moments_μB": {"Ba2": 0.09, "Ba3": 0.05}, "spin_polarisation_at_fermi_level_percent": 57, "with_spin_orbit": {"net_spin_moment_μB_per_formula_unit": 0.98}, "without_it_on_the_same_k_points": {"net_spin_moment_μB_per_formula_unit": 0.98}, "list_of_orders": [{"order": "parallel spins", "energy_meV_per_magnetic_atom": 0}, {"order": "no moments", "energy_meV_per_magnetic_atom": 67}]}, "ground_state": {"method": "r²SCAN+rVV10", "program": "dft", "energy_above_hull_meV_per_atom": 53}, "notes_on_the_results": {"notes": ["By their coarse meshes of k-points, the list's energies can be several meV off.", "The magnetic order is undecided, since a rougher run with opposed spins, which are slight within the atomic spheres, ended near or below parallel spins and wasn't followed up. The values are for the lowest of the other states.", "No state is clearly lower than this one, of those found from seven collinear starts. The list's distances and energies, per magnetic atom, are from rougher runs with fewer k-points, on the structure relaxed from parallel spins. With the two compared states relaxed and with the full k-points, the best other state lies 62 meV per magnetic atom higher. Most of the moment lies outside the spheres of the atoms that count as magnetic, so these energies aren't couplings between those atoms' spins. One rougher run, whose opposed spins are slight within the atomic spheres, ended 1.7 meV per magnetic atom below parallel spins, and isn't counted among the other states. So parallel spins may lead by less or not at all. The atoms that count as magnetic here are 3/4 of the Ba.", "The majority spin has a gap of 0.07 eV, with the Fermi level within 0.05 eV of its lower edge.", "The ground state's bands, in r²SCAN+rVV10, touch or overlap only slightly, and that functional can close a real gap."]}}